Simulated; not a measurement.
{"formula": "LuNbO4", "space_group": "C2/c", "property": "core-level shift in X-ray photoemission", "of": {"line": "Lu 4d", "reference": "lutetium, in space group 194"}, "method": {"name": "r²SCAN without spin–orbit coupling, with a core electron taken out of one atom in a supercell of 72 atoms, and the valence electrons relaxed (ΔSCF). Our own script subtracts the reference crystal's result", "program": "VASP 6.6.1, with our DFT code and pydefect 0.10.1 for a charged supercell's images", "known_error": "We have set no line of Lu against a measurement, and it may miss by more than other elements' did. In our tests on 16 lines of oxides with a gap, 11 shifts were 0.4 to 1.5 eV above the measured ones, by 1.1 on average, and the others, which were Ti's and those of the narrow-gap Bi₂O₂Se, were up to 0.8 below them."}, "notes": ["The hole leaves the supercell charged. The screening part includes a correction of +0.47 eV for its periodic images, with the electrons' permittivity of 4.4 to 4.9 that our DFT code gives in r²SCAN.", "Counted from the valence band's top, as the known error's measurements of such crystals are too, a shift tells as much of that top as of the atom's charge. Counted from the Fermi level, as most spectra are, the line would lie higher by up to that top's real distance from the conduction band. The top is r²SCAN's, whose error differs between kinds of state, so a small shift between two crystals with unlike tops may be the functional's.", "The f states of Lu are treated as ordinary bands, without spin–orbit coupling or a correction for their correlation. If they lie at the valence band's top, the energy, which is counted from there, is less sure than usual.", "A positive shift is a higher binding energy than the reference's. The initial-state part is from the level's depth in the ground state, and the screening part is positive where the hole is screened less well than in the reference. Satellites, vibrations and surfaces are left out.", "The level's depth is from the crystal's own cell, and the screening part from two runs of the supercell with the same settings, with the hole and without. There the hole's atom is a species of its own, and the others may have softer PAW files.", "The reference was calculated at its structure as relaxed in r²SCAN.", "The remaining notes are on the crystal's structure and ground state.", "In a wide-gap oxide of Ti, V, Nb, Ta, Mo or W, the gap in r²SCAN is typically 0 to 15% below the measured edge of absorption, by our tests."], "structure": {"cell": {"a": 7.015, "b": 10.833, "c": 5.054, "beta": 132.18}, "sites": [["Lu", "4e", 0, 0.1282, 0.25], ["Nb", "4e", 0, 0.6098, 0.25], ["O", "8f", 0.1652, 0.2881, 0.6631], ["O", "8f", 0.2498, 0.0324, 0.7931]], "relaxed_in": "r²SCAN", "starting_structure": "a calculated one from the Materials Project"}, "values": {"binding_energy_shift_eV": -1.51, "initial_state_part_eV": -3.51, "screening_part_eV": 2.0, "counted_from": "the valence band's top", "reference_counted_from": "the Fermi level"}, "ground_state": {"method": "r²SCAN", "program": "our DFT code", "energy_above_hull_meV_per_atom": 0, "magnetic_order": "none"}, "notes_on_the_results": {"notes": ["Only the shift is given, since we have no measured line of the reference to set a scale."]}, "run_times": {"this_property": ["Our DFT code, r²SCAN DFPT permittivity and Born charges with their ground state (12 atoms, 75 k-points, 144-point k-mesh for the field's response in a reduced basis): 2.7 min on 16 vCPUs (AMD EPYC).", "pydefect, image-charge correction: 2 s on 4 vCPUs (AMD EPYC).", "Its runs, timed or not, include those on its reference."]}}